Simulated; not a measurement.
{"formula": "Sr2NiFeO6", "space_group": "Fm-3m", "property": "relaxed structure and formation energy", "method": {"name": "r²SCAN+U (U = 2.4 eV on Ni and 2.5 eV on Fe)", "program": "dft", "known_error": "On oxides and halides with a U in our tests, it missed measured formation enthalpies by 0.03 eV per atom and volumes by 1% on average. Its competing phases and elements may have used any of our builds. Put on one zero, their energies agreed within 0.13 meV per atom in nine of ten, but about one magnetic run in fifty ended in another state."}, "notes": ["A learned potential took the relaxation's first steps, and DFT finished it. No distortion of lower symmetry was looked for, except any that an order of spins or orbitals brings, so the crystal may be unstable against one.", "The hull is built from a list of measured and predicted phases of these elements, in the same method. Most of those were relaxed by a learned potential and then loosely by DFT, which in a few left the potential's cell as it was.", "The energies of the metals with a U, and of O₂, F₂ and Cl₂, each have a shift that is fitted to measured formation enthalpies.", "The states at the Fermi level are averaged over about 0.1 eV.", "The formation energy is relative to fcc Sr (ferromagnetic in r²SCAN, unlike the real metal; the moments lower that metal by about 8 meV per Sr atom), Ni's fitted energy, Fe's fitted energy and O₂'s fitted energy.", "Our list of phases has no other structure of this formula, so none was compared.", "r²SCAN+U can choose the wrong magnetic order, or give one to a crystal that really has none."], "caution": "Some of these results are doubtful; see the notes after them.", "structure": {"cell": {"a": 7.653}, "sites": [["Sr", "8c", 0.25, 0.25, 0.25], ["Ni", "4a", 0, 0, 0], ["Fe", "4b", 0.5, 0.5, 0.5], ["O", "24e", 0.2528, 0, 0]], "relaxed_in": "r²SCAN+U (U = 2.4 eV on Ni and 2.5 eV on Fe)", "before_relaxation": {"source": "a calculated one from the Alexandria database", "space_group": "Fm-3m", "cell": {"a": 7.791}, "sites": [["Sr", "8c", 0.25, 0.25, 0.25], ["Ni", "4a", 0, 0, 0], ["Fe", "4b", 0.5, 0.5, 0.5], ["O", "24e", 0.2519, 0, 0]]}}, "values": {"formation_energy_eV_per_atom": -1.993, "energy_above_hull_meV_per_atom": 61, "band_gap_eV": 0.0, "states_at_fermi_level_per_eV_per_atom": 0.35, "unenhanced_sommerfeld_coefficient_mJ_per_K2_per_mol_of_atoms": 0.83, "density_g_per_cm3": 5.72, "volume_Å3_per_atom": 11.21, "magnetic_order": "ferromagnetic", "kind_of_order_is_decided_in_this_method": true, "net_moment_μB_per_formula_unit": 4.69, "dimensions_of_bonding": 3, "is_polar": false, "nearest_neighbours_Å": {"Fe–O": 1.89, "Ni–O": 1.93, "Sr–O": 2.71}, "neighbours": {"Sr": "12 O at 2.71 Å [SrO₁₂ cuboctahedron]", "Ni": "6 O at 1.93 Å [NiO₆ octahedron]", "Fe": "6 O at 1.89 Å [FeO₆ octahedron]", "O": "1 Fe at 1.89 Å, 1 Ni at 1.93 Å (Fe–O–Ni 180°) and 4 Sr at 2.71 Å"}, "shortest_distances_of_other_pairs_Å": {"Sr–Ni": 3.31, "Sr–Fe": 3.31, "Sr–Sr": 3.83, "Ni–Fe": 3.83}, "lowest_mixture_of_other_formulas": [{"formula": "SrFeO3", "space_group": "Pm-3m", "share_of_atoms": 0.5, "formation_energy_eV_per_atom": -2.236, "structure_is_from": "the Materials Project"}, {"formula": "SrNiO3", "space_group": "Pnma", "share_of_atoms": 0.5, "formation_energy_eV_per_atom": -1.87, "structure_is_from": "our own calculations"}], "energy_above_that_mixture_meV_per_atom": 61}, "measured": ["Measured on SrFe0.5Ni0.5O3 (alloy, Pm-3m): saturation moment per atom 0.36 μB (5 K, SQUID magnetometry)."], "notes_on_the_results": {"notes": ["Through its 12 O, Sr shares faces with 6 Sr, 4 Ni and 4 Fe, and corners with 12 Sr. Through its 6 O, Ni shares faces with 8 Sr, and corners with 6 Fe. Through its 6 O, Fe shares faces with 8 Sr, and corners with 6 Ni.", "Occupations of the d shells' natural orbitals, out of 1 for each spin, with U = 2.5 eV on Fe and 2.4 eV on Ni: Ni, majority 1.00 × 3, 0.83 × 2 and minority 0.99 × 3, 0.24 × 2; Fe, majority 1.00 × 3, 0.81 × 2 and minority 0.31 × 2, 0.20 × 3.", "The electrons with a U may settle in several states, and this is the lowest that a search found in this cell.", "The crystal comes out as a metal with its U, which suits insulators: a U favours moments, and an order of charges or orbitals that would open a gap can be missed."]}, "run_times": {"relaxation_and_ground_state": ["The learned potential PET-OMat, first guess at the structure, which DFT may not use (10 atoms): 7 s on 4 vCPUs (AMD EPYC).", "r²SCAN+U single point, 35 runs (spin-polarised): from 5 s (10 atoms, 4×4×4 k-mesh, light settings) to 23 s (20 atoms, 108 k-points, light settings) on 4 vCPUs (AMD EPYC), summing to 6.6 min.", "r²SCAN+U single point, 2 runs (40 atoms, spin-polarised): 25 s (128 k-points, light settings) and 34 s (196 k-points) on 16 vCPUs (AMD EPYC).", "r²SCAN+U search for the lowest filling of the orbitals, 3 runs (10 atoms, 3×3×3 k-mesh, spin-polarised, light settings): 6 to 22 s each on 4 vCPUs (AMD EPYC), summing to 45 s.", "r²SCAN+U relaxation, 2 runs (spin-polarised): 10 s (10 atoms, 7×7×7 k-mesh, 5 steps) and 56 s (40 atoms, 100 k-points, 9 steps) on 16 vCPUs (AMD EPYC).", "r²SCAN+U single point (10 atoms, 6×6×6 k-mesh, light settings): 5 s on 4 vCPUs (AMD EPYC).", "r²SCAN+U relaxation (10 atoms, 7×7×7 k-mesh, spin-polarised, 2 steps): 23 s on 16 vCPUs (AMD EPYC).", "r²SCAN+U single point with band energies (10 atoms, 9×9×9 k-mesh, bands at 72 k-points, spin-polarised): 10 s on 16 vCPUs (AMD EPYC).", "r²SCAN+U single point with band energies (10 atoms, 9×9×9 k-mesh, bands at 2 k-points, spin-polarised): 11 s on 4 vCPUs (AMD EPYC).", "Together these used 73 vCPU-minutes."]}}